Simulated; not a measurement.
{"material": "amorphous SiO₂/largely crystalline HfO₂ with an oxide layer of 75% P and 25% Al", "family": "dipole layers between amorphous silica and largely crystalline hafnia", "design": {"dopant": "P", "codopant": "Al", "share": 25}, "added_cations_1e14_per_cm2": {"Al": 1.81, "P": 5.44}, "method": "Learned potentials made this structure. NEP89 quenched the two films, and PET-MAD relaxed them, and then, with every mass set to 25 u, melted the middle of the stack at 5000 K, held it at 3200 K for 4.5 ps, cooled it to 1400 K in 9 ps and then to 100 K, and relaxed it. r²SCAN at 500 eV (PAW, Γ point, dipole correction) then relaxed it for up to 12 steps, towards 0.12 eV/Å. Atoms tagged 0 stayed where the potentials put them, and those tagged 2 moved as one body. The undoped stacks' and crystalline oxides' values were calculated beforehand in the DFT code, with the same PAW files. A threshold shift is the vacuum step of a blank, which is the same stack with a layer of HfO₂, less this stack's. In trials with P alone, no chain of bonds joined the silica to the hafnia in 3 of 16 cells. The shift of such a cell is that of two separate faces with the oxide between them, and not of a bonded gate stack.", "check_against_measurements": "This method missed its check: for six elements, differences between mean shifts were 0.32 V off, where 0.25 was allowed and predicting no change gives 0.44. That supports a large change's direction, and not its size. The other quantities are unchecked. Measured with Al alone, in other stacks: +40 mV for each 10¹⁴/cm² (Suarez-Segovia et al., IEEE Electron Device Letters), and +0.12 V for 0.56 nm of its oxide (Zheng et al., IEEE Transactions on Electron Devices, 2022). No measured shift was compared for P.", "limits": "There is no silicon channel, gate metal or fixed charge, and the layer was put at the interface by hand. The potentials have no explicit long-range electrostatics. PET-MAD's energies favour large dipoles more than r²SCAN's do, so it probably exaggerates differences between layers. The slab's free faces can set its gap. The melt's height is fixed by an assumed volume for each oxide, which the added thickness mostly repeats.", "note": "This is one small glass. Its step scatters from glass to glass by 0.6 to 1.2 V, depending on the layer, so only the mean of many is a prediction. A state's shares are as the DFT code divides it among the atoms, and another division would give other shares.", "zero_of_the_shifts": "The blank only adds HfO₂ to HfO₂, which should shift nothing, yet its vacuum step lies 0.26 ± 0.05 V from that of the stack with no layer, for an unknown cause. So the zero of these shifts is unsure by about that much, and those from the blank were mostly more negative than the measured ones.", "threshold_shift_of_all_cells_V": {"mean": -0.291, "standard_error": 0.093, "cells": 126, "mean_from_the_stack_with_no_layer": -0.027}, "r2SCAN": {"vacuum_step_hafnia_less_silica_eV": -0.54, "slab_gap_eV": 4.324, "highest_filled_state_shares": {"Si": 0.0, "O": 0.94, "Hf": 0.06, "Al": 0.0, "P": 0.0}, "lowest_empty_state_shares": {"Si": 0.0, "O": 0.39, "Hf": 0.61, "Al": 0.0, "P": 0.0}, "threshold_shift_V": -0.856, "largest_force_left_eV_per_angstrom": 0.085, "dopants": {"Al": {"effective_coordination_number": 4.21, "oxygen_bond_angstrom": 1.808, "share_of_its_oxygens_on_Si": 0.11, "share_of_its_oxygens_on_Hf": 0.11}, "P": {"effective_coordination_number": 3.92, "oxygen_bond_angstrom": 1.539, "share_of_its_oxygens_on_Si": 0.0, "share_of_its_oxygens_on_Hf": 0.55}}, "Si_O_Si_bridges": 48, "oxygens_on_one_Si": 0, "O_O_bonds": 0}, "structure_from_the_learned_potentials": {"cell_angstrom": [10.5, 10.5, 30.0], "elements": "Si O O Si O O O O O O O O O O Si O O O O Si O Si O Si O O O Si O O Si O Si Si O O O O O Si O O Si Si Si Si Si O O O O O O Si Si O O O Si Si Si Si O O O O O O Si Si O O O O Hf O O Hf Hf O O Hf O O O O O Hf Hf O O Hf Hf O O Hf O O O O O Hf O O O Hf Hf Hf O O Hf O O O Hf O O O O O O O O Hf O Hf Hf Hf Hf O O O O O O O O Hf Hf Hf Hf O O O O O O O Al O O Al P O O P P O P O P O O O O O O O P O", "tags": "10011111001101001000000010101101100110010001010000011001001111001111100122122122222111111222112121112121222112121222112211221121211122121222111111111111111111111111111111", "positions_angstrom": [[5.392, 5.181, 9.959], [6.033, 1.217, 6.368], [3.886, 8.082, 8.684], [3.227, 4.301, 11.849], [1.215, 1.19, 12.052], [0.206, 6.622, 11.823], [10.182, 0.386, 10.022], [6.78, 4.499, 10.51], [4.447, 2.524, 8.094], [1.002, 2.716, 5.331], [3.361, 2.808, 12.489], [7.658, 2.15, 11.329], [8.086, 0.843, 8.053], [1.297, 7.877, 9.695], [3.244, 1.565, 8.624], [6.092, 9.52, 7.9], [1.606, 4.455, 11.707], [9.304, 9.105, 8.102], [6.905, 5.936, 6.096], [1.547, 9.244, 5.934], [5.449, 5.414, 8.346], [9.769, 4.477, 8.563], [0.288, 3.91, 7.463], [2.596, 6.413, 6.058], [6.384, 0.06, 12.418], [10.462, 9.365, 5.655], [7.862, 10.112, 10.323], [6.982, 0.121, 7.07], [3.877, 5.538, 12.73], [4.068, 4.329, 10.436], [2.14, 1.703, 5.946], [9.291, 4.297, 11.681], [4.217, 6.986, 12.0], [4.805, 9.402, 8.871], [7.857, 9.764, 6.002], [8.856, 3.359, 9.309], [2.727, 7.557, 11.723], [8.753, 5.523, 7.873], [1.642, 5.239, 5.46], [2.798, 1.466, 11.753], [5.622, 3.816, 6.195], [9.032, 7.354, 6.039], [8.516, 5.862, 6.309], [7.696, 0.56, 11.636], [4.952, 2.414, 6.544], [0.056, 0.152, 11.625], [9.152, 8.893, 6.467], [4.192, 6.049, 6.038], [2.104, 0.169, 5.394], [2.278, 7.878, 5.352], [9.487, 4.816, 5.448], [2.851, 1.777, 10.159], [0.575, 9.158, 11.864], [5.515, 5.344, 6.711], [2.284, 7.912, 8.435], [5.203, 9.527, 10.4], [2.138, 6.531, 7.612], [2.01, 1.713, 7.582], [8.917, 10.361, 9.091], [1.199, 7.792, 11.299], [0.176, 5.095, 11.277], [8.114, 3.596, 10.739], [3.814, 0.082, 8.462], [1.738, 9.137, 7.538], [0.178, 5.197, 9.671], [9.109, 0.331, 12.545], [5.174, 6.604, 10.734], [3.718, 0.204, 12.204], [5.032, 9.767, 11.977], [0.465, 4.179, 5.873], [3.65, 2.209, 5.596], [4.914, 8.299, 12.674], [7.3, 10.138, 24.603], [2.052, 3.127, 24.62], [7.432, 8.519, 20.564], [2.052, 10.131, 24.608], [4.495, 6.624, 24.669], [2.191, 8.415, 20.568], [5.924, 3.127, 23.129], [9.739, 3.131, 24.666], [7.299, 3.134, 24.596], [0.679, 10.132, 23.136], [9.741, 6.634, 24.66], [2.464, 6.159, 16.921], [8.709, 2.921, 20.613], [0.954, 8.466, 18.938], [3.612, 7.143, 20.084], [4.956, 3.077, 19.336], [7.61, 4.736, 20.59], [2.052, 6.634, 24.619], [4.495, 3.122, 24.664], [0.681, 3.133, 23.145], [10.451, 6.63, 19.118], [9.378, 4.999, 19.626], [10.064, 4.882, 22.851], [4.954, 10.234, 18.895], [2.088, 8.379, 22.657], [0.899, 10.161, 20.941], [6.163, 1.432, 19.156], [3.63, 2.776, 20.652], [7.336, 8.381, 22.652], [3.442, 7.898, 16.353], [10.063, 8.383, 22.845], [0.882, 6.825, 20.921], [2.091, 4.884, 22.664], [8.594, 8.382, 24.234], [3.344, 1.374, 24.242], [7.538, 1.286, 20.572], [6.405, 6.581, 20.927], [7.338, 4.889, 22.647], [2.22, 1.414, 20.579], [4.495, 10.124, 24.667], [8.732, 10.164, 20.35], [9.741, 10.132, 24.659], [8.591, 1.382, 24.23], [7.335, 1.382, 22.645], [0.948, 1.446, 18.96], [8.844, 7.414, 19.872], [10.063, 1.385, 22.846], [4.808, 1.375, 22.845], [3.415, 10.196, 20.239], [6.268, 4.757, 19.087], [4.813, 4.878, 22.854], [3.344, 8.374, 24.242], [6.255, 3.153, 21.027], [5.186, 6.551, 19.175], [8.591, 4.882, 24.234], [10.352, 10.189, 18.933], [5.926, 10.128, 23.134], [0.859, 2.977, 21.004], [8.743, 9.329, 17.838], [3.899, 1.63, 18.162], [2.088, 1.386, 22.657], [4.812, 8.376, 22.851], [8.918, 1.449, 18.465], [7.301, 6.633, 24.613], [6.162, 10.177, 20.994], [0.682, 6.632, 23.142], [5.93, 6.628, 23.139], [3.347, 4.875, 24.247], [10.286, 3.176, 19.343], [8.893, 8.906, 15.374], [6.02, 8.426, 19.096], [1.208, 4.712, 18.458], [9.718, 7.147, 17.119], [0.642, 10.165, 16.972], [7.215, 0.591, 14.888], [7.283, 7.646, 16.768], [9.03, 0.104, 14.81], [5.021, 1.816, 15.598], [0.312, 10.495, 14.5], [3.448, 1.987, 16.503], [6.119, 6.986, 15.898], [6.583, 5.968, 14.967], [3.695, 9.046, 17.802], [8.7, 2.194, 17.092], [6.294, 1.062, 16.012], [7.144, 2.242, 16.782], [8.747, 8.26, 16.752], [3.763, 4.757, 18.568], [2.526, 4.791, 17.628], [2.681, 3.623, 16.647], [5.18, 8.097, 15.33], [9.349, 1.465, 15.944], [9.28, 3.548, 17.363], [5.97, 10.459, 16.986], [5.147, 6.539, 17.084], [2.314, 0.993, 15.647], [1.33, 10.311, 15.632], [2.152, 9.02, 15.32]]}, "structure_after_r2SCAN": {"cell_angstrom": [10.5, 10.5, 30.0], "elements": "Si O O Si O O O O O O O O O O Si O O O O Si O Si O Si O O O Si O O Si O Si Si O O O O O Si O O Si Si Si Si Si O O O O O O Si Si O O O Si Si Si Si O O O O O O Si Si O O O O Hf O O Hf Hf O O Hf O O O O O Hf Hf O O Hf Hf O O Hf O O O O O Hf O O O Hf Hf Hf O O Hf O O O Hf O O O O O O O O Hf O Hf Hf Hf Hf O O O O O O O O Hf Hf Hf Hf O O O O O O O Al O O Al P O O P P O P O P O O O O O O O P O", "tags": "10011111001101001000000010101101100110010001010000011001001111001111100122122122222111111222112121112121222112121222112211221121211122121222111111111111111111111111111111", "positions_angstrom": [[5.407, 5.19, 9.959], [6.033, 1.217, 6.368], [3.886, 8.082, 8.684], [3.234, 4.361, 11.855], [1.289, 1.276, 11.936], [0.223, 6.663, 11.81], [10.254, 0.418, 9.93], [6.768, 4.455, 10.499], [4.447, 2.524, 8.094], [1.002, 2.716, 5.331], [3.412, 2.872, 12.489], [7.726, 2.152, 11.371], [8.086, 0.843, 8.053], [1.277, 7.868, 9.668], [3.244, 1.565, 8.624], [6.092, 9.52, 7.9], [1.616, 4.498, 11.713], [9.304, 9.105, 8.102], [6.905, 5.936, 6.096], [1.547, 9.244, 5.934], [5.449, 5.414, 8.346], [9.769, 4.477, 8.563], [0.288, 3.91, 7.463], [2.596, 6.413, 6.058], [6.474, 0.029, 12.435], [10.462, 9.365, 5.655], [7.956, 10.135, 10.366], [6.982, 0.121, 7.07], [3.911, 5.589, 12.726], [4.047, 4.4, 10.425], [2.14, 1.703, 5.946], [9.293, 4.338, 11.678], [4.253, 7.015, 11.962], [4.805, 9.402, 8.871], [7.857, 9.764, 6.002], [8.866, 3.356, 9.317], [2.768, 7.561, 11.642], [8.753, 5.523, 7.873], [1.642, 5.239, 5.46], [2.884, 1.527, 11.747], [5.622, 3.816, 6.195], [9.032, 7.354, 6.039], [8.516, 5.862, 6.309], [7.798, 0.568, 11.697], [4.952, 2.414, 6.544], [0.178, 0.202, 11.513], [9.152, 8.893, 6.467], [4.192, 6.049, 6.038], [2.104, 0.169, 5.394], [2.278, 7.878, 5.352], [9.487, 4.816, 5.448], [2.94, 1.829, 10.156], [0.682, 9.216, 11.797], [5.515, 5.344, 6.711], [2.284, 7.912, 8.435], [5.242, 9.546, 10.393], [2.138, 6.531, 7.612], [2.01, 1.713, 7.582], [8.943, 10.375, 9.082], [1.23, 7.807, 11.271], [0.181, 5.13, 11.28], [8.133, 3.602, 10.754], [3.814, 0.082, 8.462], [1.738, 9.137, 7.538], [0.178, 5.199, 9.67], [9.3, 0.382, 12.506], [5.245, 6.625, 10.728], [3.806, 0.27, 12.198], [5.094, 9.794, 11.973], [0.465, 4.179, 5.873], [3.65, 2.209, 5.596], [4.915, 8.329, 12.665], [7.992, 10.378, 24.379], [2.744, 3.367, 24.397], [8.107, 8.766, 20.335], [2.744, 10.371, 24.384], [5.187, 6.864, 24.446], [2.857, 8.659, 20.343], [6.616, 3.367, 22.905], [10.431, 3.37, 24.443], [7.991, 3.374, 24.373], [1.371, 10.372, 22.913], [10.433, 6.874, 24.436], [3.125, 6.413, 16.684], [9.376, 3.157, 20.363], [1.623, 8.71, 18.717], [4.275, 7.393, 19.827], [5.601, 3.315, 19.1], [8.262, 4.963, 20.363], [2.744, 6.874, 24.395], [5.187, 3.362, 24.44], [1.373, 3.373, 22.922], [11.13, 6.871, 18.897], [10.022, 5.254, 19.391], [10.756, 5.121, 22.627], [5.61, 10.468, 18.659], [2.78, 8.619, 22.433], [1.569, 10.403, 20.719], [6.804, 1.668, 18.933], [4.317, 2.968, 20.434], [8.028, 8.621, 22.428], [4.113, 8.147, 16.099], [10.755, 8.623, 22.621], [1.566, 7.062, 20.687], [2.783, 5.124, 22.44], [9.286, 8.622, 24.01], [4.036, 1.614, 24.018], [8.187, 1.531, 20.345], [7.085, 6.824, 20.694], [8.03, 5.129, 22.424], [2.868, 1.653, 20.354], [5.187, 10.364, 24.443], [9.392, 10.421, 20.133], [10.433, 10.372, 24.436], [9.283, 1.622, 24.007], [8.027, 1.622, 22.421], [1.585, 1.684, 18.734], [9.549, 7.696, 19.657], [10.755, 1.625, 22.623], [5.5, 1.615, 22.622], [4.069, 10.436, 19.985], [6.925, 4.99, 18.861], [5.505, 5.118, 22.63], [4.036, 8.614, 24.019], [6.924, 3.392, 20.798], [5.859, 6.796, 18.954], [9.283, 5.121, 24.01], [10.999, 10.423, 18.715], [6.617, 10.368, 22.91], [1.536, 3.229, 20.76], [9.371, 9.55, 17.638], [4.539, 1.893, 17.908], [2.78, 1.626, 22.433], [5.504, 8.615, 22.628], [9.544, 1.666, 18.208], [7.993, 6.873, 24.389], [6.834, 10.417, 20.774], [1.374, 6.872, 22.918], [6.622, 6.868, 22.916], [4.039, 5.115, 24.023], [10.947, 3.426, 19.11], [9.456, 9.127, 15.169], [6.68, 8.672, 18.868], [1.857, 4.958, 18.209], [10.398, 7.4, 16.89], [1.274, 10.392, 16.756], [7.789, 0.87, 14.634], [7.947, 7.804, 16.608], [9.581, 0.313, 14.589], [5.626, 2.086, 15.362], [0.886, 10.676, 14.299], [4.047, 2.236, 16.26], [6.782, 7.194, 15.704], [7.23, 6.158, 14.787], [4.358, 9.307, 17.525], [9.338, 2.421, 16.848], [6.9, 1.343, 15.782], [7.774, 2.506, 16.54], [9.382, 8.481, 16.554], [4.403, 4.975, 18.321], [3.175, 5.038, 17.377], [3.302, 3.876, 16.384], [5.894, 8.338, 15.124], [9.952, 1.673, 15.695], [9.942, 3.766, 17.109], [6.605, 10.73, 16.75], [5.784, 6.768, 16.866], [2.912, 1.225, 15.399], [1.936, 10.529, 15.405], [2.779, 9.252, 15.09]]}, "run_times": ["melt and quench of 2 cells with the learned potential PET-MAD, 64 runs (170 atoms): 2,314 to 6,516 s each on 4 vCPUs (AMD EPYC, Intel Xeon).", "r²SCAN relaxation, 128 runs (170 atoms): 113 to 1,440 s each on 16 vCPUs (AMD EPYC, Intel Xeon).", "HSE06 single point, 3 runs (170 atoms): 576 to 967 s each on 16 vCPUs (AMD EPYC, Intel Xeon)."]}